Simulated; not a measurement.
{"formula": "Rb3KCu2Sb2", "space_group": "Pm", "property": "refractive index and optical absorption", "method": {"name": "r²SCAN+rVV10 by independent particles, moved to HSE06's gap, without excitons, local fields, phonons or spin–orbit coupling", "program": "dft", "known_error": "In our tests on 54 crystals with direct gaps over 1.2 eV, it missed the refractive index measured below the gap by 3% on average, while Abbe numbers were about a quarter too high, and absorption near the edge was often only half the measured."}, "notes": ["If p, d or f levels of Sb form a band edge, spin–orbit coupling mixes them, which can brighten a weak or forbidden transition, though not one that parity forbids, and can shrink the spread between polarisations.", "The onsets share the error of HSE06's gap. In our tests on 80 compounds of Cu or Ag, HSE06 missed the measured gap by 0.35 eV on average, and was usually too narrow.", "The remaining notes are on the crystal's structure and ground state.", "The gap in r²SCAN+rVV10 is typically 20 to 30% too narrow, by our tests."], "caution": "Some of these results are doubtful; see the notes after them.", "values": {"refractive_index_at_long_wavelengths": 2.5, "electronic_permittivity": 6.25, "refractive_index_at_589_nm": 3.0, "refractive_index_at_589_nm_by_polarisation": {"at 31° from a": 2.64, "at 49° from c": 3.15, "along b": 3.17}, "birefringence_at_long_wavelengths": 0.314, "birefringence_at_589_nm": 0.535, "abbe_number": null, "onset_of_direct_absorption_at_1_per_μm_eV": 2.26, "onset_above_band_gap_eV": 0.43, "onset_of_direct_absorption_at_10_per_μm_eV": 2.6, "direct_absorption_at_589_nm_per_μm": 0.63, "efficiency_of_an_ideal_solar_cell_0.5_μm_thick_by_direct_absorption_percent": 17.4}, "structure": {"cell": {"a": 6.459, "b": 6.411, "c": 6.972, "beta": 108.09}, "sites": [["Rb", "1a", 0, 0, 0], ["Rb", "1a", 0.3469, 0, 0.6776], ["Rb", "1b", 0.0503, 0.5, 0.3326], ["K", "1b", 0.7116, 0.5, 0.6551], ["Cu", "2c", 0.5239, 0.246, 0.1709], ["Sb", "1a", 0.7591, 0, 0.4209], ["Sb", "1b", 0.3034, 0.5, 0.9189]], "relaxed_in": "r²SCAN+rVV10", "starting_structure": "a calculated one from the Open Quantum Materials Database"}, "ground_state": {"method": "r²SCAN+rVV10", "program": "dft", "energy_above_hull_meV_per_atom": 43, "magnetic_order": "none"}, "notes_on_the_results": {"notes": ["Every transition is moved up by 0.47 eV, which makes the least direct gap 1.87 eV, as in HSE06. The band gap in HSE06 is 1.83 eV, and without phonons nothing is absorbed between the two.", "The transition across r²SCAN+rVV10's least direct gap, at Γ, is weak: its Kane energy 2|p|²/m is 0.29 eV, as a mean over polarisations. The first transition at that point whose mean Kane energy is 1 eV or more lies 0.64 eV higher.", "Direct absorption that is under 1 per μm, but can still matter in a thick piece, begins at the least direct gap of 1.87 eV.", "Some polarisation reaches 1 per μm at 1.91 eV, and at 2.48 eV all of them do, a spread of 0.57 eV. The first polarisation lies at 20° from c and the last along b, 90° apart.", "Up to 9 eV, the mean ε₂, smoothed by 0.1 eV, has a peak of 12 at 3.4 eV.", "Light of 589 nm lies above the direct gap, so the index there is the real part of a complex one, which we haven't tested and which can change fast with the wavelength. The mean index rises by 0.8369 from 656 to 486 nm, for an Abbe number of 2.4, which doesn't count, since the crystal absorbs at or near those wavelengths.", "Sunlight (AM1.5G) offers 18.9 mA/cm² above the band gap of 1.83 eV, of which a film 500 nm thick on a mirror, with no reflection at its front, absorbs 12.4. With only the radiative loss of a perfect absorber with that gap, a film's efficiency would be 17.4%."]}, "run_times": {"this_property": ["HSE06 single point with band energies (8 atoms, 72 k-points, bands at 5 k-points): 35 s on 16 vCPUs (Intel Xeon).", "r²SCAN+rVV10 single point with independent-particle optics (8 atoms, 72 k-points, 36-point k-mesh for the optics, 100 bands, k·p interpolation between the k-points): 78 s on 4 vCPUs (Intel Xeon).", "r²SCAN+rVV10 single point with independent-particle optics (8 atoms, 72 k-points, 1 k-point for the optics, 14 empty bands): 60 s on 4 vCPUs (Intel Xeon).", "Together these used 19 vCPU-minutes."]}}